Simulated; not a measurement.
{"formula": "CuPN2", "space_group": "I-42d", "property": "electronic permittivity and Born charges", "method": {"name": "HSE06 perturbation theory, with the ions held, on the structure from r²SCAN", "program": "dft", "known_error": "In our tests of HSE06 on 19 crystals without moments, the electronic permittivity was typically 2% from the measured one, and at worst 35% too low."}, "notes": ["The indices and the reflectance, at normal incidence, hold well below the gap and above the vibrations, and the polarisability is by Clausius and Mossotti's relation. A single permittivity is a mean over directions, and the single index and the reflectance follow from the mean electronic permittivity. The principal indices are listed lowest first, and the birefringence is their spread.", "Tensors have x along a and y in the plane of a and b, and a Born tensor is that of the atom at its site's listed position, with a row for each direction of the field.", "The structure's stability wasn't tested in HSE06.", "The remaining notes are on the crystal's structure and ground state.", "The gap in r²SCAN is typically 20 to 30% too narrow, by our tests."], "structure": {"cell": {"a": 4.461, "c": 7.692}, "sites": [["Cu", "4a", 0, 0, 0], ["P", "4b", 0, 0, 0.5], ["N", "8d", 0.3341, 0.25, 0.125]], "relaxed_in": "r²SCAN", "starting_structure": "a calculated one from the Materials Project"}, "values": {"electronic_permittivity": 5.44, "refractive_index": 2.33, "principal_refractive_indices": [2.32, 2.337, 2.337], "birefringence": 0.017, "reflectance_below_the_gap": 0.16, "electronic_polarisability_Å3_per_formula_unit": 5.45, "electronic_permittivity_tensor": [[5.46, 0, 0], [0, 5.46, 0], [0, 0, 5.38]], "born_charges_e": [{"site": "Cu", "mean": 0.84, "tensor": [[0.95, -0.03, 0], [0.03, 0.95, 0], [0, 0, 0.64]]}, {"site": "P", "mean": 4.23, "tensor": [[4.11, -0.37, 0], [0.37, 4.11, 0], [0, 0, 4.45]]}, {"site": "N", "mean": -2.54, "tensor": [[-2.12, 0, 0], [0, -2.94, 0.8], [0, 0.82, -2.54]]}]}, "ground_state": {"method": "r²SCAN", "program": "dft", "energy_above_hull_meV_per_atom": 16, "magnetic_order": "none"}, "run_times": {"this_property": ["HSE06 single point (8 atoms, 75 k-points): 53 s on 16 vCPUs (Intel Xeon).", "HSE06 DFPT permittivity and Born charges with their ground state (8 atoms, 75 k-points, 192-point k-mesh for the field's response in a reduced basis, 3×3×3 k-mesh for the exact exchange in that response): 10 min on 32 vCPUs (Intel Xeon).", "Together these used 5.6 vCPU-hours."]}}